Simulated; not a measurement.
{"formula": "AgAu2F8", "space_group": "P2_1/c", "property": "band gap", "method": {"name": "HSE06, without phonons or spin–orbit coupling, but for the values that name the coupling", "program": "dft", "known_error": "We have no test on such magnets, and in our tests on 44 magnetic insulators of 3d metals HSE06 missed the measured gap by 0.7 eV on average."}, "notes": ["The least direct gap is taken within one spin.", "HSE06's band edges were sought on its k-mesh, at points where the ground state's bands lie at or near their edges, and where its own levels pointed to a narrower gap. So a place that symmetry doesn't fix is usually taken from those bands, and is only rough.", "That is with the moments along c, and is only an estimate, since a magnet's band edges may be other states in the two methods.", "Coordinates of k are in the reciprocal axes of the conventional cell.", "The remaining notes are on the crystal's structure and ground state.", "r²SCAN can choose the wrong magnetic order, or give one to a crystal that really has none."], "caution": "The crystal's structure or ground state is in some doubt; see the notes after the results.", "structure": {"cell": {"a": 5.247, "b": 10.976, "c": 7.233, "beta": 130.39}, "sites": [["Ag", "2a", 0, 0, 0], ["Au", "4e", 0.2474, 0.179, 0.5286], ["F", "4e", 0.0536, 0.7235, 0.7558], ["F", "4e", 0.0964, 0.0277, 0.3425], ["F", "4e", 0.4029, 0.172, 0.212], ["F", "4e", 0.4624, 0.585, 0.6698]], "relaxed_in": "r²SCAN", "starting_structure": "a measured one from the Crystallography Open Database"}, "values": {"band_gap_eV": 2.21, "gap_type": "indirect", "valence_top_at": "zone-boundary point k = (0.5, 0, 0)", "conduction_bottom_at": "near k = (0.25, 0, 0)", "least_direct_gap_eV": 2.27, "least_direct_gap_at": "zone-boundary point k = (0.5, 0, 0)", "band_gap_with_spin_orbit_eV": 2.16, "sizes_of_the_largest_moments_within_atomic_spheres_μB": {"Ag": 0.63}}, "ground_state": {"method": "r²SCAN", "program": "dft", "energy_above_hull_meV_per_atom": 0, "band_gap_eV": 0.64, "band_gap_with_spin_orbit_eV": 0.59, "magnetic_order": "ferromagnetic", "kind_of_order_is_decided_in_this_method": false}, "notes_on_the_results": {"notes": ["Both edges belong to the minority spin.", "The gap with spin–orbit coupling is HSE06's, less the 0.05 eV that the coupling takes from the gap in r²SCAN on this structure.", "The remaining notes are on the crystal's structure and ground state.", "The magnetic order is undecided, since the lowest states are too close to rank with confidence.", "The gap depends on the order: in r²SCAN and on the same k-points, another state, with opposed spins and no net moment, has a gap that is 0.09 eV wider."]}, "run_times": {"this_property": ["HSE06 single point with band energies (22 atoms, 24 k-points, bands at 2 k-points, spin-polarised): 67 s on 16 vCPUs (AMD EPYC)."]}}